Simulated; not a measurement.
{"property": "capture of carriers at a defect's level", "host": "α-Al₂O₃", "formula": "Al2O3", "space_group": "R-3c", "defect": "an interstitial Ru", "symbol": "Ru_i", "level": "(+2/+1)", "series": ["Capture at the levels of Ru_i in α-Al₂O₃", "Capture at the (+2/+1) level of Ru_i in α-Al₂O₃, alone and with a neighbouring defect", "Capture at the (+2/+1) level of interstitials in α-Al₂O₃", "Capture at the (+2/+1) level of interstitial Ru, in several hosts"], "method": "Every value is calculated by DFT, and not measured, in our plane-wave PAW DFT code. Each is under its method's name: the screened hybrid HSE06; DD-r²SCAN, which is r²SCAN with a share of 1/ε∞ = 0.322 of unscreened exact exchange; the middle-range hybrid HISS; or plain r²SCAN, whose gap is too narrow. The cell has 190 sites, on r²SCAN's lattice, with one mean-value k-point and smooth cutoffs centred on 510 eV (HSE06 and HISS) and 540 eV (DD-r²SCAN and r²SCAN). Each charge's start came from a search of many sites, shapes and spins in r²SCAN and HSE06. HSE06 relaxed those starts. To find two states that a downhill path joins, one charge's structure is then given the other charge and relaxed. Each method relaxed both states at those spins, and followed each along the line through the minima, with closed shells kept unpolarised. Lower electronic states were searched for at both minima's structures, and not at the other points. The points take a looser SCF tolerance than the default, which moved a test's energy by under 0.2 meV. Where the carrier leaves its orbital on the defect, the difference of the two curves is extended as a straight line. Levels have Kumagai and Oba's correction (Phys. Rev. B 89, 195205), and count from that method's own band edges. The ions beyond the cell are added, as a second vibration that a point charge displaces, to the relaxation energies, Huang–Rhys factors, light, barriers and cross-sections. Cross-sections follow Alkauskas, Yan and Van de Walle (Phys. Rev. B 90, 075202), on each method's anharmonic curves. All take HSE06's electron–phonon coupling with the bands within 26 meV of the edge, uncorrected for the cell's charge, and a point charge's Sommerfeld factor at HSE06's harmonic mean mass. That analysis is by our own code. There is no spin–orbit coupling, dispersion term, vibrational entropy or narrowing of the gap by vibrations.", "lab_check": {"result": "This kind missed most of the marks that were set before it was compared with measurements. Only its levels passed. The figures are HSE06's, mostly for Si, Ge and GaN, and no gate oxide or silicon nitride was checked.", "levels": "Passed in HSE06 and DD-r²SCAN, and missed in the other two. 55 of 57 were found, and missed by 0.13 eV on average (10% of the gap), and by up to 0.67. DD-r²SCAN's missed by 0.13, HISS's by 0.18 and r²SCAN's by 0.28. Differences within a host missed by 0.14 eV, which is 90% of their mean size, though those over 0.2 eV had the right sign in 93% of pairs. The only three in oxides (Ga₂O₃ and ZnO) were all about 0.4 eV too shallow (34 to 71% of their depth). HSE06's gaps of GaN and AlN are 8% too narrow, and the other hybrids' 5 to 16% too wide. Oxides' gaps may be further off.", "relaxation_energies": "Missed. 20 were too large by 0.17 eV on average (53% of the measured mean), as an offset and not a factor, and the other hybrids' were larger still. In GaN about 0.07 eV of that comes from how the measured ones are defined. Changes within a host were good to 28%, and those over 0.1 eV had the right sign in 96% of pairs. Ten phonon energies were 37% too low, largely as they leave out the ions beyond the cell.", "light": "Missed. All 16 energies were too low, by 0.45 eV on average (17%; DD-r²SCAN's missed by 12% and HISS's by 11%) and by up to 1.3 in ZnO, though changes over 0.2 eV within a host all had the right sign. Ten widths in GaN were within 11% on average, but their order was unreliable.", "cross_sections": "Missed badly. 30 of 44 got a value. The 16 that release under three times their relaxation energy were off by a median factor of 10, and by up to 10⁵. The other 14 were off by a median factor of about 6,000, and by up to 10¹⁰ or more, nearly all too low, as were all 7 at attractive centres.", "barriers": "Missed. The cross-sections' own had a value for only 11, which missed by 0.02 eV on average, or as much as their size. Of the 16 classical barriers on the curves, 8 were under 0.1 eV, and the rest were 0.12 to 2.3 eV. So a high barrier or a small cross-section here doesn't show that the real capture is slow."}, "known_error": "A random sample, of 69 levels of 25 defects, was repeated in HSE06 in a cell about twice as large, at one k-point. In gaps over 2 eV the levels moved by 0.3% of the gap on average, the relaxation energies by 1.5% of their mean and the barriers by 5% of theirs. In narrower gaps those were 1.3%, 7% and 27%, the last mostly in a few cases. Cross-sections typically moved under twofold, but at worst by over 10⁵ (in Ge). By the later, fuller set of those repeats, about one in nine distances between the minima, and one in seven Huang–Rhys factors, moved by 10% or more. Searching 26 crossings in all coordinates changed their barriers by about 20% of their mean, and lowered 5 by over 0.1 eV. In a small cell, VASP's HSE06 repeated 172 sums of the two relaxation energies to 0.3% of their mean in the wider gaps, and to 0.5% in the narrower. In one more it ended in another electronic state, and was 55% higher. A barrier that rests on an extended curve is rough. Searching 47 defects again, with three times the random moves, found a state that was over 0.1 eV lower at 5 of their 154 stable charges (3%), all in oxides.", "definitions": "Q is the mass-weighted distance along the straight line from the higher charge's minimum (x = 0) to the lower's (x = 1). A charge's relaxation energy is its energy at the other's structure above its own minimum. Its phonon energy is from the cell's curvature along Q about that minimum, and its Huang–Rhys factor counts the phonons in its relaxation. A barrier on the curves is the least classical energy at which the two states meet, with the carrier at its band's edge. Tunnelling or a crossing off the line can make a real activation energy far lower, and a repulsive centre's field adds to it. Marcus's is (released − λ)²/4λ, for the mean relaxation energy λ, where the two are within twofold. A capture is inverted if it releases more than the final charge's relaxation energy. Light's energies are vertical ones, between the level and that band's edge. They're given where they lie in the gap and both charges keep the carrier on the defect, and don't show that it glows. A width is at half height, for a Gaussian. It takes one vibration along the line for all those in the cell, and so is narrower than they would give wherever soft and stiff ones both take part. A cross-section is for direct capture by many phonons alone, into one final structure, and is the coefficient over √(3kT/m), with the density-of-states mass. It leaves out capture through excited or hydrogen-like states, other vibrations, Auger capture and light, so a real one can be far larger. The carrier is taken to be in its band, though many oxides trap holes by themselves. A host's atom between the sites, with an empty site beside it, has sometimes just swung aside by about 1 Å, with its bonds whole. A small v is a vacancy.", "notes_with_values_in_HSE06_unless_they_name_another_method": ["Some of these results are doubtful; see the notes after them."], "band_gap_eV": {"HSE06": 8.11, "DD-r²SCAN": 10.15, "HISS": 9.45, "r²SCAN": 7.15}, "level_above_valence_band_eV": {"HSE06": 5.38, "DD-r²SCAN": 6.4, "HISS": 6.07, "r²SCAN": 4.58}, "distance_between_the_minima_u½Å": {"HSE06": 1.62, "DD-r²SCAN": 1.61, "HISS": 1.59, "r²SCAN": 1.61}, "longest_move_of_an_atom_Å": {"HSE06": 0.2, "DD-r²SCAN": 0.19, "HISS": 0.19, "r²SCAN": 0.19}, "part_of_each_relaxation_energy_from_ions_beyond_the_cell_eV": 0.39, "states": [{"charge": 2, "net_spin_μB": 0, "structure_in_HSE06": "One Ru lies between the sites, with 6 O at 2.04 Å and 2 Al at 2.27 Å.", "relaxation_energy_eV": {"HSE06": 1.73, "DD-r²SCAN": 1.8, "HISS": 1.8, "r²SCAN": 1.68}, "phonon_energy_meV": {"HSE06": 69, "DD-r²SCAN": 71, "HISS": 72, "r²SCAN": 68}, "Huang_Rhys_factor": {"HSE06": 23.0, "DD-r²SCAN": 23.0, "HISS": 23.0, "r²SCAN": 23.0}}, {"charge": 1, "net_spin_μB": 1, "structure_in_HSE06": "One Ru lies between the sites, with 6 O at 2.08 to 2.23 Å and 2 Al at 2.23 Å.", "relaxation_energy_eV": {"HSE06": 1.75, "DD-r²SCAN": 1.84, "HISS": 1.84, "r²SCAN": 1.68}, "phonon_energy_meV": {"HSE06": 65, "DD-r²SCAN": 67, "HISS": 68, "r²SCAN": 64}, "Huang_Rhys_factor": {"HSE06": 25.0, "DD-r²SCAN": 25.0, "HISS": 25.0, "r²SCAN": 24.0}}], "electron_capture": {"reaction": "Ru_i(+2) + e⁻ → Ru_i(+1)", "centre": "attractive", "energy_released_eV": {"HSE06": 2.73, "DD-r²SCAN": 3.75, "HISS": 3.37, "r²SCAN": 2.57}, "barrier_rests_on_an_extended_curve_in": "HSE06, DD-r²SCAN, HISS and r²SCAN", "Marcus's_barrier_eV": {"HSE06": 0.14, "DD-r²SCAN": 0.51, "HISS": 0.33, "r²SCAN": 0.12}, "emitted_light_eV": {"HSE06": 0.98, "DD-r²SCAN": 1.91, "HISS": 1.53, "r²SCAN": 0.9}, "its_width_at_0_K_eV": {"HISS": 0.83}, "absorbed_light_that_frees_the_carrier_eV": {"HSE06": 4.46, "DD-r²SCAN": 5.55, "HISS": 5.18, "r²SCAN": 4.25}, "doubts_on_the_cross_section": "With the coupling at Ru_i(+2) instead, HSE06 gives 9.3e-16 cm².", "direct_multiphonon_cross_section_at_300_K_cm²": {"HSE06": 1.5e-14, "DD-r²SCAN": 4.2e-17, "HISS": 4.4e-16, "r²SCAN": 2.2e-14}, "its_range_among_the_hybrids_in_decades": 2.6, "in_HSE06": {"coupling_eV_per_u½Å": 0.082, "coupling_taken_at": "Ru_i(+1)", "Sommerfeld_factor_at_300_K": 20.0, "coefficient_at_300_K_cm³_per_s": 2.9e-07, "cross_section_cm²": {"150 K": 2.5e-14, "450 K": 1.5e-14}, "its_activation_energy_near_300_K_eV": -0.01}}, "hole_capture": {"reaction": "Ru_i(+1) + h⁺ → Ru_i(+2)", "centre": "repulsive", "energy_released_eV": {"HSE06": 5.38, "DD-r²SCAN": 6.4, "HISS": 6.07, "r²SCAN": 4.58}, "barrier_on_the_curves_eV": {"DD-r²SCAN": "over 2.5", "HISS": "over 2.5"}, "Marcus's_barrier_eV": {"HSE06": 1.9, "DD-r²SCAN": "over 2.5", "HISS": 2.48, "r²SCAN": 1.25}, "emitted_light_eV": {"HSE06": 3.65, "DD-r²SCAN": 4.6, "HISS": 4.27, "r²SCAN": 2.9}, "its_width_at_0_K_eV": {"HSE06": 0.83, "DD-r²SCAN": 0.85, "HISS": 0.85, "r²SCAN": 0.81}, "absorbed_light_that_frees_the_carrier_eV": {"HSE06": 7.13, "DD-r²SCAN": 8.24, "HISS": 7.91, "r²SCAN": 6.25}, "doubts_on_the_cross_section": "In HSE06 the capture releases over three times its relaxation energy, where one vibration gives far too little, and other routes usually take over. The coupling along the line is very weak, as it is where symmetry forbids it, so other vibrations, or a band just past the edge, may carry the capture. The coupling is that of one of several orbitals of nearly the same energy, so the carrier's own may differ.", "direct_multiphonon_cross_section_at_300_K_cm²": {"HSE06": "under 1e-24", "DD-r²SCAN": "under 1e-24", "HISS": "under 1e-24", "r²SCAN": "under 1e-24"}, "in_HSE06": {"coupling_eV_per_u½Å": 0.0001, "coupling_taken_at": "Ru_i(+2)", "Sommerfeld_factor_at_300_K": 0.0013}}, "agreement_between_methods": {"the_level_lies": {"in the gap's upper half": "HSE06, DD-r²SCAN, HISS and r²SCAN"}, "the_lower_barrier_on_the_curves_is": {"the electron's": "HSE06, DD-r²SCAN, HISS and r²SCAN"}, "the_electron's_capture_is": {"inverted": "HSE06, DD-r²SCAN, HISS and r²SCAN"}, "the_hole's_capture_is": {"inverted": "HSE06, DD-r²SCAN, HISS and r²SCAN"}, "range_of_λ_among_the_hybrids_as_percent_of_its_mean": 4}, "atoms_in_HSE06": {"orbital_that_takes_the_carrier": "By Löwdin's projections at x = 0.5 and one k-point, which can make like atoms differ, it has 68% on Ru1 (mostly d), 10% on O1 (mostly p) and 10% on O6 (mostly p), and 0% on the half of the atoms that is furthest from the defect.", "bonds_and_near_distances_that_change_most_Å_from_+2_to_+1": ["O1–Ru1 2.038 → 2.233", "O6–Ru1 2.038 → 2.233", "O1–Al3 2.009 → 1.883", "O6–Al4 2.009 → 1.883", "O5–Al2 2.065 → 2.128", "Al1–O4 2.066 → 2.128"], "columns": "atom | place at x = 0, in Å from the defect's middle | move to x = 1, in Å | moments at x = 0 and 1, in μB | Bader charges likewise", "nearest_atoms": ["Ru1 | 0.00 0.00 0.00 | 0.00 0.00 0.00 | 0.00 0.74 | 0.81 0.32", "O1 | -0.80 1.51 -1.11 | -0.07 0.14 -0.12 | 0.00 0.10 | -1.58 -1.66", "O2 | 1.71 -0.07 -1.11 | 0.04 -0.01 -0.01 | 0.00 0.01 | -1.58 -1.62", "O3 | -1.71 0.07 1.11 | -0.04 0.01 0.01 | 0.00 0.01 | -1.58 -1.62", "O4 | 0.91 1.45 1.11 | 0.04 0.04 -0.01 | 0.00 0.01 | -1.58 -1.62", "O5 | -0.91 -1.45 -1.11 | -0.04 -0.04 0.01 | 0.00 0.01 | -1.58 -1.62", "O6 | 0.80 -1.51 1.11 | 0.07 -0.14 0.12 | 0.00 0.10 | -1.58 -1.66", "Al1 | 0.00 0.00 2.27 | 0.02 -0.06 -0.04 | 0.00 0.01 | 2.57 2.55", "Al2 | 0.00 0.00 -2.27 | -0.02 0.06 0.04 | 0.00 0.01 | 2.57 2.55", "Al3 | 0.01 2.79 -2.43 | -0.03 0.02 -0.01 | 0.00 0.01 | 2.59 2.59", "Al4 | -0.01 -2.79 2.43 | 0.03 -0.02 0.01 | 0.00 0.01 | 2.59 2.59"]}, "curves_in_HSE06": {"columns": "x | Q in u½Å | the cell's energy in eV above its own minimum, of Ru_i(+2) | of Ru_i(+1). Brackets mark a point that the curve leaves out, as one charge's electrons are changing their state there or before it, and a dash one that wasn't obtained.", "points": ["-1.21 | -1.95 | 2.626 | –", "-0.91 | -1.47 | 1.421 | –", "-0.62 | -0.99 | 0.618 | –", "-0.31 | -0.51 | 0.153 | (2.012)", "0.00 | 0.00 | 0.000 | 1.355", "0.25 | 0.40 | 0.091 | 0.759", "0.50 | 0.81 | 0.353 | 0.334", "0.75 | 1.21 | 0.773 | 0.082", "1.00 | 1.62 | 1.340 | 0.000", "1.32 | 2.14 | 2.280 | 0.137", "1.68 | 2.71 | 3.569 | 0.596", "2.05 | 3.30 | 5.152 | 1.397", "2.43 | 3.93 | 7.093 | 2.598"]}, "repeats": {"HSE06_in_80_sites_at_one_k_point": {"level_above_valence_band_eV": 5.39, "distance_u½Å": 1.52, "relaxation_energies_eV": [1.73, 1.75], "barriers_eV": {"hole": 2.29}}}, "host_crystal": {"primitive_cell_Å": ["-4.7596 0.0000 0.0000", "2.3798 -4.1219 0.0000", "-2.3798 1.3740 4.3321"], "supercell_matrix": [[-2, -3, -1], [0, 2, -1], [3, 0, -1]], "nearest_image_Å": 12.7, "means_over_directions_in_r²SCAN": {"optical_permittivity": 3.1, "static_permittivity": 10.1, "mean_longitudinal_optical_phonon_meV": 108}, "masses_of_one_band_and_valley_in_HSE06": {"electron": {"density_of_states": 0.38, "harmonic_mean": 0.38}, "hole": {"density_of_states": 2.1, "harmonic_mean": 0.9}}}, "notes_on_the_results": {"notes_with_values_in_HSE06_unless_they_name_another_method": ["In DD-r²SCAN the carrier changes its orbital on the defect between the minima. The curves keep to one orbital, so barriers beyond that change are less sure."]}, "run_times": ["HSE06 relaxation and search for lower electronic states in our DFT code, 3 runs (191 atoms): 21 to 26 s each on one H200.", "HSE06 in our DFT code: both charges' relaxations, the points of both curves, and the searches for lower electronic states (191 atoms): 183 s on one H200.", "HSE06 relaxation of the perfect supercell, and band edges in the primitive cell, in our DFT code, 2 runs (80 to 190 atoms): 9 to 22 s each on one H200.", "HSE06 electron–phonon couplings with the band edges in our DFT code (191 atoms): 105 s on one H200.", "DD-r²SCAN in our DFT code: both charges' relaxations, the points of both curves, and the searches for lower electronic states (191 atoms): 233 s on one H200.", "DD-r²SCAN relaxation of the perfect supercell, and band edges in the primitive cell, in our DFT code (190 atoms): 14 s on one H200.", "HISS in our DFT code: both charges' relaxations, the points of both curves, and the searches for lower electronic states (191 atoms): 214 s on one H200.", "HISS relaxation of the perfect supercell, and band edges in the primitive cell, in our DFT code (190 atoms): 28 s on one H200.", "r²SCAN in our DFT code: both charges' relaxations, the points of both curves, and the searches for lower electronic states (191 atoms): 554 s on 32 vCPUs (AMD EPYC).", "r²SCAN relaxation of the perfect supercell, and band edges in the primitive cell, in our DFT code (190 atoms): 12 s on 32 vCPUs (AMD EPYC).", "HSE06 in our DFT code: both charges' relaxations, the points of both curves, and the searches for lower electronic states (81 atoms): 85 s on one H100."]}